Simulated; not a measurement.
{"formula": "TaNi6Zn5", "space_group": "Cmmm", "property": "relaxed structure and formation energy", "method": {"name": "r²SCAN", "program": "dft", "known_error": "On alloys and other crystals with few anions or none in our tests, it missed measured formation enthalpies by 0.05 eV per atom and volumes by 1.5% on average. Its competing phases and elements may have used any of our builds. Put on one zero, their energies agreed within 0.13 meV per atom in nine of ten, but about one magnetic run in fifty ended in another state."}, "notes": ["A learned potential took the relaxation's first steps, and DFT finished it. No distortion of lower symmetry was looked for, except any that an order of spins or orbitals brings, so the crystal may be unstable against one.", "The values with spin–orbit coupling rest on a further run, with no atom moved. All the others leave it out.", "The hull is built from a list of measured and predicted phases of these elements, in the same method. Most of those were relaxed by a learned potential and then loosely by DFT, which in a few left the potential's cell as it was.", "In our tests the cohesive energies of 22 transition metals missed by 0.4 eV per atom on average, and a compound carries its elements' errors in proportion.", "The states at the Fermi level are averaged over about 0.1 eV.", "A label such as Ni1 counts that element's sites, in the structure's order.", "The formation energy is relative to bcc Ta, ferromagnetic fcc Ni and hcp Zn.", "Our list of phases has no other structure of this formula, so none was compared."], "values": {"formation_energy_eV_per_atom": -0.236, "energy_above_hull_meV_per_atom": 35, "cohesive_energy_eV_per_atom": 3.84, "band_gap_eV": 0.0, "states_at_fermi_level_per_eV_per_atom": 0.39, "unenhanced_sommerfeld_coefficient_mJ_per_K2_per_mol_of_atoms": 0.92, "density_g_per_cm3": 9.88, "volume_Å3_per_atom": 12.04, "magnetic_order": "none", "formation_energy_with_spin_orbit_eV_per_atom": -0.237, "band_gap_with_spin_orbit_eV": 0.0, "states_at_fermi_level_with_spin_orbit_per_eV_per_atom": 0.39, "dimensions_of_bonding": 3, "is_polar": false, "nearest_neighbours_Å": {"Ni–Zn": 2.48, "Ta–Ni": 2.53}, "neighbours": {"Ta": "8 Ni (4 at 2.53 and 4 at 2.54 Å) and 4 Zn at 2.73 Å [cuboctahedron]", "Ni1": "6 Zn (2 at 2.50 and 4 at 2.56 Å), 2 Ta at 2.53 Å and 4 Ni at 2.68 Å [cuboctahedron]", "Ni2": "7 Zn at 2.48 to 2.57 Å, 1 Ta at 2.54 Å and 4 Ni at 2.68 Å [cuboctahedron]", "Zn1": "8 Ni (4 at 2.49 and 4 at 2.56 Å) and 4 Zn at 2.65 Å [cuboctahedron]", "Zn2": "8 Ni (2 at 2.48, 2 at 2.56 and 4 at 2.57 Å), 2 Zn at 2.58 Å and 2 Ta at 2.73 Å [cuboctahedron]", "Zn3": "8 Ni (2 at 2.50, 2 at 2.52 and 4 at 2.53 Å) and 4 Zn (2 at 2.65 and 2 at 2.73 Å) [cuboctahedron]"}, "shortest_distances_of_other_pairs_Å": {"Ta–Ta": 3.83}, "lowest_mixture_of_other_formulas": [{"formula": "TaNi5Zn2", "space_group": "I4/mmm", "share_of_atoms": 0.667, "formation_energy_eV_per_atom": -0.304, "structure_is_from": "Alexandria"}, {"formula": "Ni16Zn53", "space_group": "Cmce", "share_of_atoms": 0.311, "formation_energy_eV_per_atom": -0.201, "structure_is_from": "the Materials Project"}, {"formula": "NiZn", "space_group": "P4/mmm", "share_of_atoms": 0.022, "formation_energy_eV_per_atom": -0.254, "structure_is_from": "the Materials Project"}], "energy_above_that_mixture_meV_per_atom": 35}, "structure": {"cell": {"a": 3.835, "b": 11.238, "c": 6.708}, "sites": [["Ta", "2a", 0, 0, 0], ["Ni", "4l", 0, 0.5, 0.2464], ["Ni", "8n", 0, 0.1669, 0.2548], ["Zn", "2d", 0, 0, 0.5], ["Zn", "4i", 0, 0.3266, 0], ["Zn", "4j", 0, 0.3367, 0.5]], "relaxed_in": "r²SCAN", "before_relaxation": {"source": "a calculated one from the Alexandria database", "space_group": "Cmmm", "cell": {"a": 3.867, "b": 11.352, "c": 6.862}, "sites": [["Ta", "2a", 0, 0, 0], ["Ni", "4l", 0, 0.5, 0.2455], ["Ni", "8n", 0, 0.1668, 0.2534], ["Zn", "2d", 0, 0, 0.5], ["Zn", "4i", 0, 0.3273, 0], ["Zn", "4j", 0, 0.3367, 0.5]]}}, "notes_on_the_results": {"notes": ["No lower state came from starting with parallel spins."]}, "run_times": {"relaxation_and_ground_state": ["The learned potential PET-OMat, first guess at the structure, which DFT may not use (12 atoms): 10 s on 4 vCPUs (AMD EPYC).", "r²SCAN single point, 5 runs (12 atoms): from 11 s (72 k-points, spin-polarised) to 23 s (240 k-points, spin-polarised, light settings) on 4 vCPUs (AMD EPYC), summing to 87 s.", "r²SCAN relaxation, 2 runs (12 atoms): 7 s (240 k-points, 6 steps) and 20 s (600 k-points, 4 steps) on 16 vCPUs (AMD EPYC).", "r²SCAN single point with band energies (12 atoms, 300 k-points, bands at 244 k-points): 16 s on 16 vCPUs (AMD EPYC).", "r²SCAN single point with density of states (12 atoms, 144 k-points, 1,152-point k-mesh for the density of states): 12 s on 16 vCPUs (AMD EPYC).", "r²SCAN+SOC single point with density of states (12 atoms, 144 k-points, 1,152-point k-mesh for the density of states): 34 s on 16 vCPUs (AMD EPYC).", "Together these used 30 vCPU-minutes."]}}